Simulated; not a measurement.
{"formula": "Mg3Ga13", "space_group": "Amm2", "property": "orbital make-up of the electronic states", "method": {"name": "r²SCAN, with Löwdin's projections of the states", "program": "our DFT code", "known_error": "In our tests on 61 crystals, our DFT code and VASP agreed within 0.05 eV on a centre and 1 point on a share nine times in ten, but another choice of orbitals often changes a share by 10 to 60% of itself, and typically moves a centre by 0.1 eV, or by 0.3 for an early metal's d and 0.7 for a metal's p."}, "notes": ["Our DFT code projects the states on free atoms' orbitals, made orthogonal by Löwdin's method, and our own script averages over energy, so counts and shares are approximate.", "A shell's centre is the mean energy of the middle 80% of its filled states, over all its element's atoms, and its marks are the means around their 10% and 90% points. Its count includes its share of the bonds, so a formally empty shell has one too.", "Energies are from the Fermi level, and states are counted down to −17 eV. A shell may have gaps between its marks, so its centre is a mean and needn't be a level. Weight in a distant band can pull a mark far out, and the centre too.", "Densities of states are of both spins, and are converged to about 5%, except beside narrow peaks and in dips. Those at the Fermi level are averaged over about 0.1 eV, so beside a steep edge they take in its tail.", "The rest of the states lies in shells that aren't named, such as most elements' outer s, or in no orbital, as between the atoms. Most metals' empty p shells aren't projected on, so their neighbours' counts and shares take in part of that weight."], "structure": {"cell": {"a": 8.226, "b": 8.256, "c": 8.476}, "sites": [["Mg", "2a", 0, 0, 0], ["Mg", "4c", 0.2684, 0, 0.2639], ["Ga", "2a", 0, 0, 0.493], ["Ga", "2b", 0.5, 0, 0.5269], ["Ga", "2b", 0.5, 0, 1.0048], ["Ga", "4c", 0.2351, 0, 0.749], ["Ga", "4d", 0, 0.2452, 0.2515], ["Ga", "4e", 0.5, 0.2339, 0.771], ["Ga", "8f", 0.252, 0.2514, 0.5104]], "relaxed_in": "r²SCAN", "starting_structure": "a calculated one from the Alexandria database"}, "values": {"filled_shells": {"Ga 4s": {"electrons_per_atom": 1.3, "centre_eV": -5.45, "lower_mark_eV": -10.0, "upper_mark_eV": -1.2}, "Ga 4p": {"electrons_per_atom": 2.0, "centre_eV": -4.1, "lower_mark_eV": -9.0, "upper_mark_eV": -0.7}}, "states_at_the_fermi_level_per_eV_per_atom": 0.38, "mean_states_per_eV_per_atom_in_ranges_from_the_fermi_level": {"−1.5 to 0 eV": 0.35, "−0.3 to 0 eV": 0.31, "0 to 0.3 eV": 0.36, "0 to 1.5 eV": 0.37}, "shares_at_the_fermi_level_percent": {"Ga 4p": 65, "Ga 4s": 27, "the rest": 8}, "states_at_the_fermi_level_per_eV_per_atom_of_its_element": {"Ga 4s": 0.12, "Ga 4p": 0.3}}, "ground_state": {"method": "r²SCAN", "program": "our DFT code", "energy_above_hull_meV_per_atom": 110, "magnetic_order": "none"}, "notes_on_the_results": {"notes": ["Within 1.5 eV of the Fermi level the density of states, per eV and atom and averaged over about 0.1 eV, is highest (0.40) at +1.40 eV. Within 1.5 eV of the Fermi level it is lowest (0.30) at −0.15 eV."]}, "run_times": {"this_property": ["Our DFT code, r²SCAN single point with density of states (16 atoms, 180 k-points, 968-point k-mesh for the density of states): 67 s on 16 vCPUs (AMD EPYC)."]}}